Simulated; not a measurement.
{"formula": "K2(AsF6)F2", "space_group": "C2/m", "property": "relaxed structure and formation energy", "method": {"name": "r²SCAN", "program": "dft", "known_error": "On oxides and halides in our tests, it missed measured formation enthalpies by 0.07 eV per atom and volumes by 1% on average. Its competing phases and elements may have used any of our builds. Put on one zero, their energies agreed within 0.13 meV per atom in nine of ten, but about one magnetic run in fifty ended in another state."}, "notes": ["A learned potential took the relaxation's first steps, and DFT finished it. No distortion of lower symmetry was looked for, except any that an order of spins or orbitals brings, so the crystal may be unstable against one.", "The hull is built from a list of measured and predicted phases of these elements, in the same method. Most of those were relaxed by a learned potential and then loosely by DFT, which in a few left the potential's cell as it was.", "A label such as F1 counts that element's sites, in the structure's order.", "The formation energy is relative to bcc K, black As (not its usual form) and F₂ molecules.", "Our list of phases has no other structure of this formula, so none was compared.", "Where the moments lie on non-metals, the gap in r²SCAN can be far narrower than a hybrid functional's.", "r²SCAN can choose the wrong magnetic order, or give one to a crystal that really has none."], "caution": "Some of these results are doubtful; see the notes after them.", "values": {"formation_energy_eV_per_atom": -2.446, "energy_above_hull_meV_per_atom": 36, "cohesive_energy_eV_per_atom": 3.5, "band_gap_eV": 2.37, "gap_is_direct": false, "least_direct_gap_eV": 2.39, "density_g_per_cm3": 2.71, "volume_Å3_per_atom": 16.97, "magnetic_order": "ferromagnetic", "kind_of_order_is_decided_in_this_method": false, "net_moment_μB_per_formula_unit": 1.0, "dimensions_of_bonding": 3, "is_polar": false, "nearest_neighbours_Å": {"As–F": 1.73, "F–F": 1.98, "K–F": 2.6}, "neighbours": {"K": "8 F at 2.60 to 2.83 Å", "As": "6 F (2 at 1.73 and 4 at 1.75 Å) [AsF₆ octahedron]", "F1": "1 As at 1.73 Å and 1 K at 2.66 Å", "F2": "1 F at 1.98 Å and 3 K (1 at 2.60, 1 at 2.61 and 1 at 2.67 Å)", "F3": "1 As at 1.75 Å and 2 K at 2.75 and 2.83 Å"}, "shortest_distances_of_other_pairs_Å": {"K–K": 3.69}, "lowest_mixture_of_other_formulas": [{"formula": "KAsF6", "space_group": "R-3", "share_of_atoms": 0.727, "formation_energy_eV_per_atom": -2.645, "structure_is_from": "the Materials Project"}, {"formula": "KF2", "space_group": "I4/mmm", "share_of_atoms": 0.273, "formation_energy_eV_per_atom": -2.048, "structure_is_from": "our own calculations"}], "energy_above_that_mixture_meV_per_atom": 36}, "structure": {"cell": {"a": 10.718, "b": 7.785, "c": 4.886, "beta": 113.66}, "sites": [["K", "4i", 0.3275, 0, 0.6989], ["As", "2a", 0, 0, 0], ["F", "4i", 0.1014, 0, 0.8006], ["F", "4i", 0.4277, 0, 0.2954], ["F", "8j", 0.1041, 0.1579, 0.2355]], "relaxed_in": "r²SCAN", "before_relaxation": {"source": "a calculated one from the Alexandria database", "space_group": "C2/m", "cell": {"a": 10.884, "b": 7.963, "c": 5, "beta": 113.27}, "sites": [["K", "4i", 0.3283, 0, 0.6985], ["As", "2a", 0, 0, 0], ["F", "4i", 0.1022, 0, 0.8009], ["F", "4i", 0.4278, 0, 0.297], ["F", "8j", 0.1041, 0.1573, 0.2336]]}}, "notes_on_the_results": {"notes": ["The lowest orders that were compared lie within 1 meV per magnetic atom of each other, so in this method the crystal would order only below about 10 K, if at all, unless other pairs of spins couple more strongly.", "The relaxed crystal is itself among the listed phases, one from Alexandria.", "The magnetic order is undecided, since the lowest states are too close to rank with confidence.", "The band gap is indirect, from the zone-boundary point k = (1, 0, 0) to the zone-boundary point k = (0, 0, 0.5). Both edges of the gap belong to the minority spin. The least direct gap within one spin lies at the zone-boundary point k = (0, 0, 0.5). Here k is in the reciprocal axes of the conventional cell."]}, "run_times": {"relaxation_and_ground_state": ["The learned potential PET-MAD, first guess at the structure, which DFT may not use (11 atoms): 16 s on 4 vCPUs (AMD EPYC).", "r²SCAN single point, 13 runs: from 4 s (11 atoms, 32 k-points, light settings) to 15 s (22 atoms, 16 k-points, spin-polarised, light settings) on 4 vCPUs, summing to 2.1 min.", "r²SCAN single point, 5 runs (spin-polarised): from 5 s (22 atoms, 24 k-points, light settings) to 16 s (22 atoms, 128 k-points) on 16 vCPUs (AMD EPYC), summing to 49 s.", "r²SCAN relaxation (11 atoms, 60 k-points, spin-polarised, 5 steps): 8 s on 16 vCPUs (AMD EPYC).", "r²SCAN single point (11 atoms, 32 k-points, spin-polarised, light settings): 20 s on 4 vCPUs (AMD EPYC).", "r²SCAN single point with band energies, 2 runs (11 atoms, 256 k-points, spin-polarised): 8 s (bands at 35 k-points) and 12 s (bands at 106 k-points) on 16 vCPUs (AMD EPYC).", "Together these used 31 vCPU-minutes."]}}